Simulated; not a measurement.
{"reaction": "Si(nPr)(NMe2)3 → SiH(NMe2)3 + propene", "what": "β-Hydride elimination from nPr in tris(dimethylamino)(propyl)silane, in the gas", "ligands": {"nPr": "propyl", "NMe2": "dimethylamido"}, "about": "Each species is calculated as one uncharged molecule in vacuum, in its lowest form found, whatever its form in a real solid, liquid or vapour. Molecules are chosen to fill series, and some have never been made.", "series": ["β-Hydride elimination from nPr in M(nPr)(NMe2)3, in the gas", "β-Hydride elimination from X in Si(NMe2)3X, in the gas", "β-Hydride elimination from nPr in Si(nPr)Z3, in the gas"], "method": {"program": "The DFT code, in Gaussian basis sets, with all electrons and scalar relativity (X2C).", "structures": "Shapes, conformers and spins were searched with the learned potential OrbMol-v2. The lowest few of each spin were then relaxed in PBE0-D3(BJ), which also gave the harmonic vibrations. That used x2c-TZVPPall on C and H, and the energies' basis on other atoms.", "energies": "Single points on those structures, each with a search for lower electronic states, in x2c-TZVPPall (quadruple zeta from K on) with added diffuse functions, and with no counterpoise correction. Open shells are unrestricted, and so is a singlet where that lowers it. Each species has the spin that is lowest in ωB97M-V, which is the main method. ωB97M(2) is a double hybrid.", "CCSD(T)": "On restricted Hartree–Fock orbitals, in x2c-TZVPPall, plus MP2's change on going to x2c-QZVPPall with added diffuse functions. Hf to Hg instead have cc-pwCVTZ-PP and cc-pwCVQZ-PP, with core potentials. The valence is correlated, with any shells just under it, and the rest is frozen. It isn't extrapolated to a complete basis.", "thermal_terms": "An ideal gas at 1 bar, of rigid rotors with PBE0-D3(BJ)'s unscaled harmonic vibrations. The entropy of modes under about 100 cm⁻¹ is damped by Grimme's formula. Only one conformer counts, so entropies and free energies of floppy molecules are rough. All the methods share these terms, and the spin–orbit shift.", "charges_and_bond_orders": "Intrinsic charges and spin populations come from the DFT code's own form of intrinsic atomic orbitals, and bond orders are Wiberg–Mayer indices in similar orbitals.", "spin_orbit_coupling": "Only degenerate radicals' first-order lowering is counted, from their PBE0 orbitals, or for a free atom from the DFT code's built-in PBE atom."}, "check_against_measurements": "This kind of step is unchecked, as the check had no such case. On 16 measured enthalpies of reductive elimination (of H2, CH4, SiH4 or a halogen, mostly from groups 13 and 14), ωB97M-V is off by a mean of 11 kJ/mol (3.7%), and passes the marks that were set beforehand.", "check_of_the_search": "Of 139 random reactions that were searched again, with 2.5 times the effort and other random starts, 0 of 263 species and 2 of 32 saddles came out over 4 kJ/mol lower. The largest fall in a barrier was 41 kJ/mol (13%). The reaction enthalpies moved by a mean of 0.1 kJ/mol (0.04%). That leaves out 1 whose repeat hadn't ended.", "products_less_reactants": {"enthalpy_at_298_K_kJ_per_mol": {"ωB97M-V": 119.8, "PBE0-D3(BJ)": 127.4, "r²SCAN-D4": 119.1, "ωB97M(2)": 118.3, "CCSD(T)": 114.6}, "agreement": "The 5 values agree on its sign. They span 13 kJ/mol, or 11% of ωB97M-V's.", "its_parts_kJ_per_mol": {"ωB97M-V electronic energy": 134.4, "spin–orbit shift": 0.0, "PBE0-D3(BJ) zero-point energy": -16.0, "heating to 298 K": 1.4}, "PBE0-D3(BJ)_entropy_at_298_K_J_per_mol_K": 177, "ωB97M-V_Gibbs_energy_at_1_bar_kJ_per_mol": {"298 K": 67, "500 K": 29, "700 K": -8}, "D3(BJ)_dispersion's_part_of_PBE0's_value_kJ_per_mol": 21.0}, "barrier": {"path": "One step, in the reactant's spin, in which a hydrogen moves from the ligand's β carbon to the centre, through a four-membered ring. No other mechanism was searched, and one may be faster.", "search": "It's the lowest found in 40 tries with the learned potential OrbMol-v2, refined in PBE0-D3(BJ). Only the potential's own saddle, which lies close by, was followed downhill to both sides.", "check_against_measurements": "This reaction counts as unchecked, as the check had too few cases like it. A check on 9 measured activation energies (of β-hydride elimination from alkyls of B, Al and Ga, and of the decay of SiH4, Si2H6 and GeH4) missed its marks, as only 5 gave a saddle in PBE0. With ωB97M-V added for such saddles, 9 of the same cases give one, and ωB97M-V is off by a mean of 10 kJ/mol (6.3%), and most on Si2H6, whose saddle lies under its products. Its changes between like molecules are 83% off, and too few are clear for a verdict.", "from_the_separate_reactants_to_the_saddle_without_tunnelling": {"enthalpy_at_298_K_kJ_per_mol": {"ωB97M-V": 336.8, "PBE0-D3(BJ)": 330.5, "r²SCAN-D4": 320.1, "ωB97M(2)": 339.5, "CCSD(T)": 339.4}, "agreement": "The 5 values agree on its sign. They span 19 kJ/mol, or 6% of ωB97M-V's.", "its_parts_kJ_per_mol": {"ωB97M-V electronic energy": 350.2, "spin–orbit shift": 0.0, "PBE0-D3(BJ) zero-point energy": -10.9, "heating to 298 K": -2.4}, "PBE0-D3(BJ)_entropy_at_298_K_J_per_mol_K": -21, "ωB97M-V_Gibbs_energy_at_1_bar_kJ_per_mol": {"298 K": 343, "500 K": 346, "700 K": 348}, "D3(BJ)_dispersion's_part_of_PBE0's_value_kJ_per_mol": -6.1}, "saddle_in_PBE0-D3(BJ)": {"imaginary_wavenumber_cm⁻¹": 443, "breaking": [{"bond": "C–H", "length_Å": 1.845, "order": 0.13}, {"bond": "Si–C", "length_Å": 2.267, "order": 0.29}], "forming": [{"bond": "Si–H", "length_Å": 1.576, "order": 0.53}], "moving_hydrogen's_intrinsic_charge_e": -0.24, "centre's_intrinsic_charge_e": 1.29, "atoms_Å": "Si 0.000 0.000 0.000; C -2.666 -0.821 1.695; C -1.495 -1.541 1.132; C -1.354 -1.807 -0.203; H -2.434 -0.345 2.646; H -3.027 -0.067 0.995; H -3.468 -1.550 1.855; H -0.370 -0.133 1.526; H -0.863 -2.076 1.833; H -0.672 -2.582 -0.524; H -2.097 -1.455 -0.907; C 1.004 1.078 -2.293; N 0.235 -0.026 -1.765; C 0.093 -1.044 -2.761; H 2.000 0.760 -2.636; H 1.147 1.853 -1.539; H 0.500 1.538 -3.155; H -0.533 -1.868 -2.432; H 1.061 -1.474 -3.073; H -0.367 -0.632 -3.672; C 2.664 -0.895 -0.369; N 1.624 -0.396 0.496; C 2.100 -0.294 1.852; H 2.291 -1.053 -1.376; H 3.052 -1.853 0.005; H 3.516 -0.203 -0.421; H 2.437 -1.267 2.237; H 1.314 0.075 2.510; H 2.956 0.392 1.920; C -1.001 2.300 1.235; N -0.900 1.496 0.045; C -1.612 2.100 -1.052; H -0.486 1.821 2.068; H -2.048 2.460 1.532; H -0.555 3.293 1.085; H -1.181 3.069 -1.342; H -1.597 1.445 -1.920; H -2.659 2.287 -0.774"}}, "rates": {"method": "Transition-state theory for this one path, with no tunnelling or recrossing. It's capped where the step or its reverse would outrun the collisions of hard spheres 5 Å across. It's the forward rate alone, in the high-pressure limit, so a small molecule at a reactor's pressure can be far slower, and a surface far faster. The rates aren't checked against measurements, and an error of 10 kJ/mol changes one 8-fold at 300 °C. The methods share their entropies, whose error can be tenfold too, and isn't in the spread.", "200 °C": {"log10_of_the_rate_per_s": {"ωB97M-V": -25.1, "PBE0-D3(BJ)": -24.4, "r²SCAN-D4": -23.3, "ωB97M(2)": -25.4, "CCSD(T)": -25.4}, "spread_across_methods_in_powers_of_ten": 2.1, "in_ωB97M-V": {"set_by": "the saddle", "ΔH_kJ_per_mol": 336, "log10_of_the_prefactor_of_exp(−ΔH/RT)_per_s": 12.0}}, "300 °C": {"log10_of_the_rate_per_s": {"ωB97M-V": -18.5, "PBE0-D3(BJ)": -17.9, "r²SCAN-D4": -17.0, "ωB97M(2)": -18.7, "CCSD(T)": -18.7}, "spread_across_methods_in_powers_of_ten": 1.8, "in_ωB97M-V": {"set_by": "the saddle", "ΔH_kJ_per_mol": 336, "log10_of_the_prefactor_of_exp(−ΔH/RT)_per_s": 12.2}}, "400 °C": {"log10_of_the_rate_per_s": {"ωB97M-V": -13.8, "PBE0-D3(BJ)": -13.3, "r²SCAN-D4": -12.5, "ωB97M(2)": -14.0, "CCSD(T)": -14.0}, "spread_across_methods_in_powers_of_ten": 1.5, "in_ωB97M-V": {"set_by": "the saddle", "ΔH_kJ_per_mol": 336, "log10_of_the_prefactor_of_exp(−ΔH/RT)_per_s": 12.3}}}, "species": [{"species": "Si(nPr)(NMe2)3", "name": "tris(dimethylamino)(propyl)silane", "formula": "C9H25N3Si", "spin": "singlet", "starts_relaxed": {"by the learned potential": 40, "by DFT, until clearly higher": 2}, "in_PBE0-D3(BJ)": {"bonds_to_the_centre": [{"ligand": "nPr", "count": 1, "distances_Å": {"Si–C": 1.876}, "bond_order": 0.82, "relaxed_force_constant_N_per_m": 278, "ligand's_intrinsic_charge_e": -0.3}, {"ligand": "NMe2", "count": 3, "distances_Å": {"Si–N": 1.727}, "bond_order": 0.82, "relaxed_force_constant_N_per_m": 385, "ligand's_intrinsic_charge_e": -0.37}], "angles_degrees": {"C–Si–N": [108, 114], "N–Si–N": [105, 117]}, "centre's_charge_e": {"intrinsic": 1.41, "Bader": 3.07}, "dipole_moment_D": 0.29, "highest_filled_level_eV": -5.72, "orbital_gap_eV": 5.46, "zero_point_energy_kJ_per_mol": 901.8, "entropy_at_298_K_J_per_mol_K": 580, "strongest_harmonic_infrared_bands_[cm⁻¹,km/mol]": [[1021, 398], [1326, 201], [2971, 238], [2977, 377], [3010, 337]], "atoms_Å": "Si 0.000 0.000 0.000; C -2.888 -1.632 2.629; C -1.773 -0.749 2.096; C -1.347 -1.116 0.677; H -3.181 -1.347 3.642; H -3.775 -1.568 1.994; H -2.579 -2.680 2.654; H -2.095 0.297 2.116; H -0.911 -0.803 2.768; H -1.063 -2.173 0.636; H -2.208 -1.018 0.005; C 1.039 0.459 -2.511; N 0.147 -0.321 -1.691; C -0.205 -1.578 -2.299; H 1.991 -0.057 -2.700; H 1.262 1.413 -2.031; H 0.586 0.674 -3.488; H -0.902 -2.134 -1.674; H 0.673 -2.218 -2.475; H -0.688 -1.417 -3.271; C 2.570 0.627 0.796; N 1.414 -0.216 0.971; C 1.736 -1.454 1.629; H 2.296 1.556 0.298; H 3.353 0.139 0.197; H 3.017 0.885 1.766; H 2.470 -2.050 1.066; H 0.847 -2.069 1.767; H 2.165 -1.267 2.622; C -0.157 2.453 1.309; N -0.357 1.683 0.109; C -1.206 2.353 -0.843; H 0.446 1.896 2.025; H -1.110 2.706 1.795; H 0.355 3.401 1.092; H -0.765 3.307 -1.164; H -1.351 1.732 -1.726; H -2.195 2.580 -0.419"}}, {"species": "SiH(NMe2)3", "name": "tris(dimethylamino)silane (3DMAS)", "formula": "C6H19N3Si", "spin": "singlet", "starts_relaxed": {"by the learned potential": 32, "by DFT, until clearly higher": 3}, "in_PBE0-D3(BJ)": {"bonds_to_the_centre": [{"ligand": "H", "count": 1, "distances_Å": {"Si–H": 1.49}, "bond_order": 0.85, "relaxed_force_constant_N_per_m": 272, "ligand's_intrinsic_charge_e": -0.19}, {"ligand": "NMe2", "count": 3, "distances_Å": {"Si–N": 1.72}, "bond_order": 0.83, "relaxed_force_constant_N_per_m": 409, "ligand's_intrinsic_charge_e": -0.37}], "angles_degrees": {"H–Si–N": [104, 118], "N–Si–N": [106, 120]}, "centre's_charge_e": {"intrinsic": 1.27, "Bader": 3.05}, "dipole_moment_D": 0.65, "highest_filled_level_eV": -5.84, "orbital_gap_eV": 5.58, "zero_point_energy_kJ_per_mol": 676.4, "entropy_at_298_K_J_per_mol_K": 493, "strongest_harmonic_infrared_bands_[cm⁻¹,km/mol]": [[1024, 388], [1248, 169], [1331, 208], [2979, 543], [3016, 316]], "atoms_Å": "Si 0.000 0.000 0.000; H -1.024 0.821 -0.705; C -0.105 -2.627 0.868; N -0.744 -1.541 0.170; C -1.816 -1.969 -0.690; H -0.821 -3.164 1.503; H 0.692 -2.250 1.511; H 0.335 -3.361 0.178; H -1.476 -2.673 -1.464; H -2.604 -2.472 -0.115; H -2.267 -1.111 -1.192; C 1.424 1.523 1.830; N 0.462 0.478 1.583; C -0.320 0.158 2.751; H 0.942 2.440 2.196; H 2.155 1.215 2.589; H 1.965 1.768 0.916; H -1.063 -0.602 2.516; H -0.846 1.041 3.141; H 0.318 -0.223 3.560; C 1.340 0.556 -2.359; N 1.406 0.160 -0.977; C 2.662 -0.445 -0.613; H 2.116 1.296 -2.594; H 1.482 -0.294 -3.043; H 0.372 1.007 -2.580; H 2.868 -1.353 -1.198; H 3.498 0.248 -0.779; H 2.662 -0.717 0.443"}}, {"species": "propene", "name": "propene", "formula": "C3H6", "smiles": "C=CC", "spin": "singlet"}], "run_times": ["search over shapes, conformers and spins, with the learned potential OrbMol-v2, 3 runs (9 to 38 atoms): 18 to 363 s each on 4 vCPUs (AMD EPYC).", "PBE0-D3(BJ) relaxations and vibrations, in the DFT code, 2 runs (29 to 38 atoms): 75 to 225 s each on 16 vCPUs (AMD EPYC).", "single points in four functionals, with PBE0's charges and bond orders, in the DFT code, 3 runs (29 to 38 atoms): 69 to 210 s each on 16 vCPUs (AMD EPYC).", "PBE0-D3(BJ) relaxations and vibrations, in the DFT code (9 atoms): 12 s on 4 vCPUs (AMD EPYC).", "single points in four functionals, with PBE0's charges and bond orders, in the DFT code (9 atoms): 27 s on 4 vCPUs (AMD EPYC).", "CCSD(T) in a triple-zeta basis, and MP2 in a quadruple-zeta one, in the DFT code, 3 runs (29 to 38 atoms): 32 to 76 s each on one H200.", "CCSD(T) in a triple-zeta basis, and MP2 in a quadruple-zeta one, in the DFT code (9 atoms): 7 s on 8 vCPUs (AMD EPYC).", "search for the saddle point, with the learned potential OrbMol-v2 (38 atoms): 1,898 s on 4 vCPUs (AMD EPYC).", "PBE0-D3(BJ) saddle search and vibrations, in the DFT code (38 atoms): 178 s on 16 vCPUs (AMD EPYC)."]}